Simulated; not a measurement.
{"formula": "Ru2TiGe", "space_group": "Fm-3m", "property": "relaxed structure and ground state", "method": {"name": "PBEsol", "program": "dft", "in_general": "The crystal is relaxed with density functional theory in a plane-wave PAW code, using PBEsol, a GGA functional, with spin. DFT starts from a learned potential's guess (PET-MAD or PET-OMat) where that lies near the starting structure, and from the starting structure too where the guess goes far. A few collinear magnetic orders are tried wherever a moment survives, and the relaxation keeps the starting symmetry unless such an order lowers it. All this is at 0 K, for perfectly ordered crystals, without zero-point energy, spin–orbit coupling, a Hubbard U or long-range dispersion forces."}, "structure": {"cell": {"a": 6.012}, "sites": [["Ru", "8c", 0.25, 0.25, 0.25], ["Ti", "4a", 0, 0, 0], ["Ge", "4b", 0.5, 0.5, 0.5]], "relaxed_in": "PBEsol", "starting_structure": "a calculated one from the Materials Cloud three-dimensional crystals database, as copied in the data set Massive Atomic Diversity", "before_relaxation": {"space_group": "Fm-3m", "cell": {"a": 6.007}, "sites": [["Ru", "8c", 0.25, 0.25, 0.25], ["Ti", "4a", 0, 0, 0], ["Ge", "4b", 0.5, 0.5, 0.5]]}}, "values": {"volume_Å3_per_atom": 13.58, "density_g_per_cm3": 9.86, "formation_energy_eV_per_atom": -0.719, "band_gap_eV": 0.0, "magnetic_order": "none"}, "notes_on_the_results": {"notes": ["Relaxed Ru₂TiGe: space group Fm-3m, 4 atoms in the primitive cell, 13.58 Å³ per atom, 9.86 g/cm³", "Neighbours: Ru has 4 Ti at 2.60 Å, 4 Ge at 2.60 Å and 6 Ru at 3.01 Å. Ti has 8 Ru at 2.60 Å and 6 Ge at 3.01 Å. Ge has 8 Ru at 2.60 Å and 6 Ti at 3.01 Å.", "Formation energy: −0.719 eV per atom, from hcp Ru (space group P6_3/mmc), ω-Ti (space group P6/mmm; PBEsol puts this form 14 meV per atom lower than hcp Ti) and Ge (space group Fd-3m).", "Magnetism: no moments. No lower state came from starting with parallel spins.", "Band gap (PBEsol): none, as the valence and conduction bands overlap, by at least 0.21 eV. The density of states at the Fermi level, averaged over about 0.1 eV, is 0.04 per eV per atom."]}, "run_times": {"this_calculation": ["PBEsol single point, 4 runs (4 atoms): from 3 s (6×6×6 k-mesh, spin-polarised) to 3 s (8×8×8 k-mesh, spin-polarised, light settings) on 4 vCPUs (AMD EPYC), summing to 12 s.", "PBEsol relaxation, 2 runs (4 atoms): 4 s (9×9×9 k-mesh, 5 steps) and 6 s (16×16×16 k-mesh, 4 steps) on 4 vCPUs (AMD EPYC).", "PBEsol single point with band energies, 3 runs (4 atoms, 9×9×9 k-mesh): from 3 s (bands at 5 k-points) to 6 s (bands at 413 k-points) on 4 vCPUs (AMD EPYC), summing to 13 s.", "Together these used 2.3 vCPU-minutes."]}}